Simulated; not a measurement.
{"formula": "Tl2MnSnSe4", "space_group": "I-42m", "property": "electric field gradients and quadrupole couplings", "method": {"name": "r²SCAN+rVV10", "program": "dft", "known_error": "In our tests on 74 crystals, none a known magnet or with a U, 83 quadrupole couplings lay typically 10% from the measured ones, but small ones can be far off, and in four salts with nearly degenerate d orbitals Fe's Mössbauer splittings were mostly 1.6 to 3 times too large."}, "notes": ["The gradients are for atoms at rest. Vzz is the tensor's principal value of largest size. A coupling is the size of eQVzz/h, for the isotope's tabulated quadrupole moment Q (Stone, IAEA, INDC(NDS)-0833, 2021).", "Spin–orbit coupling is left out, which can move the gradients at and beside Tl and Sn. In our tests it moved some heavy elements' by next to nothing, and Bi's in Bi₂Se₃ by over half.", "We haven't compared a gradient at Tl with measurement, so the known error doesn't cover it.", "The gradients are those of the magnetic state, whose order, uneven filling of the orbitals or slight distortion can give a site a gradient or an asymmetry that the structure's symmetry forbids. Where it makes a site's atoms differ, the largest is given. An NQR line leaves out the hyperfine field of that order, which would split it.", "The remaining notes are on the crystal's structure and ground state.", "Without a U, the gap in r²SCAN+rVV10 of a compound with moments on an open d shell can be several times too narrow.", "With spin–orbit coupling a gap in r²SCAN+rVV10 is usually too narrow, so it needn't be nearer the real one than the gap without.", "r²SCAN+rVV10 can choose the wrong magnetic order, or give one to a crystal that really has none."], "caution": "Some of these results are doubtful; see the notes after them.", "structure": {"cell": {"a": 8.057, "c": 6.711}, "sites": [["Tl", "4c", 0, 0.5, 0], ["Mn", "2a", 0, 0, 0], ["Sn", "2b", 0, 0, 0.5], ["Se", "8i", 0.1702, 0.1702, 0.253]], "relaxed_in": "r²SCAN+rVV10", "starting_structure": "a calculated one, made by putting other elements into a structure from the Materials Project or the Crystallography Open Database and relaxing it with the learned potential PET-OMat"}, "values": {"sites": {"Tl": {"Vzz_1e21_V_per_m2": 2.81, "asymmetry": 1.0}, "Mn": {"Vzz_1e21_V_per_m2": -1.89, "asymmetry": 0.0, "Vzz_axis": "along c", "isotope": "55Mn", "quadrupole_coupling_size_MHz": 15.1, "highest_NQR_line_MHz": 4.53}, "Sn": {"Vzz_1e21_V_per_m2": -2.69, "asymmetry": 0.01}, "Se": {"Vzz_1e21_V_per_m2": 27.5, "asymmetry": 0.08}}}, "ground_state": {"method": "r²SCAN+rVV10", "program": "dft", "energy_above_hull_meV_per_atom": 0, "magnetic_order": "antiferromagnetic"}, "notes_on_the_results": {"notes": ["By Löwdin's projections, Mn's d orbitals hold 5.35 electrons, and dxy + dx²−y² − (dxz + dyz)/2 − dz² is −0.03, with z along the axis of Vzz. These counts move charge from anions to cations, so they compare only between sites with like neighbours, and to about 0.03 electron. A positive imbalance makes Vzz more positive, but uneven p orbitals, which aren't counted, often outweigh it.", "Where the asymmetry is near 1, Vzz's sign and axis say little.", "The remaining notes are on the crystal's structure and ground state.", "In its magnetic order, a distortion shifts atoms by up to 0.01 Å, which is averaged out in the structure that is given."]}, "run_times": {"this_property": ["r²SCAN+rVV10 single point with electric field gradients (16 atoms, 108 k-points, spin-polarised): 70 s on 16 vCPUs (Intel Xeon).", "r²SCAN+rVV10 single point (16 atoms, 108 k-points, spin-polarised): 98 s on 16 vCPUs (Intel Xeon).", "Together these used 45 vCPU-minutes."]}}